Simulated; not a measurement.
{"formula": "Mg8Pd2Zn", "space_group": "Cm", "property": "Bader charges", "method": {"name": "r²SCAN, with Bader's analysis of the density", "program": "our DFT code", "known_error": "In our tests on over 100 crystals, our DFT code's and VASP's mean charges of an element differed by 0.01 e in the median, and by about 0.3 e at most, in perchlorates, where our DFT code's match a calculation with all the electrons."}, "notes": ["Sites are numbered by element in the order of the structure's list, and are given only where an element's atoms differ by 0.05 e or more.", "A Bader charge is not an oxidation state: in a salt it's usually smaller, and in an alloy it also counts how the atoms share the space.", "Our own script averages the atoms' charges, and gives any maximum of the density on a bond between two like atoms of a non-metal or metalloid to those atoms.", "Electrons between the atoms, as in an electride, count as an atom's unless the density has a maximum there."], "values": {"mean_charges_e": {"Mg": 1.41, "Pd": -4.01, "Zn": -3.21}, "charges_of_unlike_sites_e": {"Mg1": 1.38, "Mg2": 1.42, "Mg3": 1.41, "Mg4": 1.43, "Mg5": 1.36, "Mg6": 1.42, "Mg7": 1.43, "Mg8": 1.4, "Pd1": -3.95, "Pd2": -4.08}, "mean_basin_volumes_Å3": {"Mg": 7.9, "Pd": 50.5, "Zn": 45.1}}, "structure": {"cell": {"a": 15.204, "b": 4.574, "c": 6.514, "beta": 112.36}, "sites": [["Mg", "2a", 0, 0, 0], ["Mg", "2a", 0.0436, 0, 0.5474], ["Mg", "2a", 0.204, 0, 0.04], ["Mg", "2a", 0.3544, 0, 0.8415], ["Mg", "2a", 0.4118, 0, 0.3464], ["Mg", "2a", 0.6223, 0, 0.2236], ["Mg", "2a", 0.6833, 0, 0.7077], ["Mg", "2a", 0.8315, 0, 0.5196], ["Pd", "2a", 0.2028, 0, 0.4546], ["Pd", "2a", 0.5205, 0, 0.7797], ["Zn", "2a", 0.8378, 0, 0.1]], "relaxed_in": "r²SCAN", "starting_structure": "a calculated one from the Alexandria database"}, "ground_state": {"method": "r²SCAN", "program": "our DFT code", "energy_above_hull_meV_per_atom": 37, "magnetic_order": "none"}, "notes_on_the_results": {"notes": ["The remaining notes are on the crystal's structure and ground state.", "The crystal's relaxation began in space group P1 with 11 atoms in the primitive cell, and ended within 0.03 Å of the higher symmetry of space group Cm."]}, "run_times": {"this_property": ["Our DFT code, r²SCAN single point with Bader charges (11 atoms, 432 k-points): 37 s on 16 vCPUs (AMD EPYC)."]}}